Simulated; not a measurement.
{"series": "added X (0.7 per nm², or 1/16 for each (1×1) cell of the unreconstructed face), on bare Au(100)", "what_changes": "the halogen X", "about": "These values are gathered from the members' own records, and the series may have further members that aren't given here. A pair of members is compared in the methods that have both. The methods disagree on it if two put it in opposite orders, each by more than any stated margin, and it's otherwise too close to tell if one is within that margin. Signs are counted likewise. A percentage is null where the mean size is within the margin. Agreement between methods doesn't show that they're right.", "quantities": [{"quantity": "the mean energy of 1/2 X₂(g) → X(surface), in eV", "methods_and_checks": ["r²SCAN+rVV10, on the lowest structures that a search on learned potentials and DFT's relaxations found. A mean or a change counts from the starting surface. RPBE and rev-vdW-DF2 are single points on the r²SCAN+rVV10 structures and lattice, and of those only rev-vdW-DF2 has dispersion. The cell keeps the untreated lattice, so a modified layer can be strained. Energies have no zero-point, thermal or spin–orbit terms, and none is a barrier. Against measurements, r²SCAN+rVV10 overbound atoms on metals by a mean 12% of their bonds (28% for halogens), where RPBE erred by 5%, and its shifts of levels were off by 38%. Both missed our marks."], "members": [{"member": "F", "note": "The added atoms lie on the surface, and break none of its back bonds.", "r²SCAN+rVV10": -2.26, "RPBE": -1.61, "rev-vdW-DF2": -1.98}, {"member": "Cl", "note": "The added atoms lie on the surface, and break none of its back bonds.", "r²SCAN+rVV10": -1.57, "RPBE": -0.89, "rev-vdW-DF2": -1.3}, {"member": "Br", "note": "The added atoms lie on the surface, and break none of its back bonds.", "r²SCAN+rVV10": -1.54, "RPBE": -0.81, "rev-vdW-DF2": -1.27}, {"member": "I", "note": "The added atoms lie on the surface, and break none of its back bonds.", "r²SCAN+rVV10": -1.53, "RPBE": -0.75, "rev-vdW-DF2": -1.27}], "agreement": {"margin": 0.03, "all methods": {"on_each_member's_sign": {"agree": 4, "disagree": 0}, "on_each_pair's_order": {"agree": 3, "disagree": 0, "too_close_to_tell": 3}}, "RPBE against r²SCAN+rVV10": {"on_each_member's_sign": {"agree": 4, "disagree": 0}, "on_each_pair's_order": {"agree": 4, "disagree": 0, "too_close_to_tell": 2}, "mean_difference": 0.71, "mean_absolute_difference_as_percent_of_the_mean_size": 41.2, "mean_absolute_difference_in_changes_between_members_as_percent_of_their_mean_size": 19.8}, "rev-vdW-DF2 against r²SCAN+rVV10": {"on_each_member's_sign": {"agree": 4, "disagree": 0}, "on_each_pair's_order": {"agree": 3, "disagree": 0, "too_close_to_tell": 3}, "mean_difference": 0.27, "mean_absolute_difference_as_percent_of_the_mean_size": 15.7, "mean_absolute_difference_in_changes_between_members_as_percent_of_their_mean_size": 2.7}}}, {"quantity": "the change of the work function, in eV", "methods_and_checks": ["r²SCAN+rVV10, on the lowest structures that a search on learned potentials and DFT's relaxations found. A mean or a change counts from the starting surface. RPBE and rev-vdW-DF2 are single points on the r²SCAN+rVV10 structures and lattice, and of those only rev-vdW-DF2 has dispersion. The cell keeps the untreated lattice, so a modified layer can be strained. Energies have no zero-point, thermal or spin–orbit terms, and none is a barrier. Against measurements, r²SCAN+rVV10 overbound atoms on metals by a mean 12% of their bonds (28% for halogens), where RPBE erred by 5%, and its shifts of levels were off by 38%. Both missed our marks."], "members": [{"member": "F", "r²SCAN+rVV10": 0.29, "RPBE": 0.27, "rev-vdW-DF2": 0.27}, {"member": "Cl", "r²SCAN+rVV10": 0.23, "RPBE": 0.23, "rev-vdW-DF2": 0.2}, {"member": "Br", "r²SCAN+rVV10": 0.17, "RPBE": 0.17, "rev-vdW-DF2": 0.13}, {"member": "I", "r²SCAN+rVV10": 0.04, "RPBE": 0.04, "rev-vdW-DF2": -0.01}], "agreement": {"margin": 0.03, "all methods": {"on_each_member's_sign": {"agree": 3, "disagree": 0, "too_close_to_tell": 1}, "on_each_pair's_order": {"agree": 6, "disagree": 0}}, "RPBE against r²SCAN+rVV10": {"on_each_member's_sign": {"agree": 4, "disagree": 0}, "on_each_pair's_order": {"agree": 6, "disagree": 0}, "mean_difference": -0.005, "mean_absolute_difference_as_percent_of_the_mean_size": 2.7, "mean_absolute_difference_in_changes_between_members_as_percent_of_their_mean_size": 7.4}, "rev-vdW-DF2 against r²SCAN+rVV10": {"on_each_member's_sign": {"agree": 3, "disagree": 0, "too_close_to_tell": 1}, "on_each_pair's_order": {"agree": 6, "disagree": 0}, "mean_difference": -0.035, "mean_absolute_difference_as_percent_of_the_mean_size": 19.2, "mean_absolute_difference_in_changes_between_members_as_percent_of_their_mean_size": 12.3}}}, {"quantity": "the energy to take off Au(g), in eV", "methods_and_checks": ["r²SCAN+rVV10. Each value is one local removal from the lowest structure that a search found, with ligands from within 5 Å. What stays behind was only relaxed, so a value is an upper bound, and can jump by several eV between members with the atom that was within reach and how well its hole heals. All the methods share those structures, so their agreement doesn't make such a jump a trend in etching. None has been checked against a measurement. RPBE and rev-vdW-DF2 are single points on the r²SCAN+rVV10 structures and lattice, and of those only rev-vdW-DF2 has dispersion. The cell keeps the untreated lattice, so a modified layer can be strained. Energies have no zero-point, thermal or spin–orbit terms, and none is a barrier."], "members": [{"member": "F", "note": "Bonds cut: 7 Au–Au and 1 Au–F.", "r²SCAN+rVV10": 4.29, "RPBE": 2.69, "rev-vdW-DF2": 3.79}, {"member": "Cl", "note": "Bonds cut: 7 Au–Au and 1 Au–Cl.", "r²SCAN+rVV10": 4.23, "RPBE": 2.81, "rev-vdW-DF2": 3.78}, {"member": "Br", "note": "Bonds cut: 7 Au–Au and 1 Au–Br.", "r²SCAN+rVV10": 4.14, "RPBE": 2.66, "rev-vdW-DF2": 3.67}, {"member": "I", "note": "Bonds cut: 7 Au–Au and 1 Au–I.", "r²SCAN+rVV10": 4.05, "RPBE": 2.69, "rev-vdW-DF2": 3.62}], "agreement": {"margin": 0.03, "all methods": {"on_each_member's_sign": {"agree": 4, "disagree": 0}, "on_each_pair's_order": {"agree": 2, "disagree": 1, "too_close_to_tell": 3}}, "RPBE against r²SCAN+rVV10": {"on_each_member's_sign": {"agree": 4, "disagree": 0}, "on_each_pair's_order": {"agree": 2, "disagree": 1, "too_close_to_tell": 3}, "mean_difference": -1.46, "mean_absolute_difference_as_percent_of_the_mean_size": 35.1, "mean_absolute_difference_in_changes_between_members_as_percent_of_their_mean_size": 96.3}, "rev-vdW-DF2 against r²SCAN+rVV10": {"on_each_member's_sign": {"agree": 4, "disagree": 0}, "on_each_pair's_order": {"agree": 5, "disagree": 0, "too_close_to_tell": 1}, "mean_difference": -0.463, "mean_absolute_difference_as_percent_of_the_mean_size": 11.1, "mean_absolute_difference_in_changes_between_members_as_percent_of_their_mean_size": 28.4}}}, {"quantity": "the energy to take off AuX(g), in eV", "methods_and_checks": ["r²SCAN+rVV10. Each value is one local removal from the lowest structure that a search found, with ligands from within 5 Å. What stays behind was only relaxed, so a value is an upper bound, and can jump by several eV between members with the atom that was within reach and how well its hole heals. All the methods share those structures, so their agreement doesn't make such a jump a trend in etching. None has been checked against a measurement. RPBE and rev-vdW-DF2 are single points on the r²SCAN+rVV10 structures and lattice, and of those only rev-vdW-DF2 has dispersion. The cell keeps the untreated lattice, so a modified layer can be strained. Energies have no zero-point, thermal or spin–orbit terms, and none is a barrier."], "members": [{"member": "F", "note": "Bonds cut: 8 Au–Au and 2 Au–F. It had none of its 1 ligand, and took 1 from other atoms.", "r²SCAN+rVV10": 4.18, "RPBE": 2.42, "rev-vdW-DF2": 3.6}, {"member": "Cl", "note": "Bonds cut: 8 Au–Au and 2 Au–Cl. It had none of its 1 ligand, and took 1 from other atoms.", "r²SCAN+rVV10": 3.99, "RPBE": 2.22, "rev-vdW-DF2": 3.45}, {"member": "Br", "note": "Bonds cut: 8 Au–Au and 2 Au–Br. It had none of its 1 ligand, and took 1 from other atoms.", "r²SCAN+rVV10": 4.02, "RPBE": 2.2, "rev-vdW-DF2": 3.47}, {"member": "I", "note": "Bonds cut: 8 Au–Au and 2 Au–I. It had none of its 1 ligand, and took 1 from other atoms.", "r²SCAN+rVV10": 4.04, "RPBE": 2.17, "rev-vdW-DF2": 3.49}], "agreement": {"margin": 0.03, "all methods": {"on_each_member's_sign": {"agree": 4, "disagree": 0}, "on_each_pair's_order": {"agree": 3, "disagree": 1, "too_close_to_tell": 2}}, "RPBE against r²SCAN+rVV10": {"on_each_member's_sign": {"agree": 4, "disagree": 0}, "on_each_pair's_order": {"agree": 3, "disagree": 1, "too_close_to_tell": 2}, "mean_difference": -1.8, "mean_absolute_difference_as_percent_of_the_mean_size": 44.5, "mean_absolute_difference_in_changes_between_members_as_percent_of_their_mean_size": 64.4}, "rev-vdW-DF2 against r²SCAN+rVV10": {"on_each_member's_sign": {"agree": 4, "disagree": 0}, "on_each_pair's_order": {"agree": 4, "disagree": 0, "too_close_to_tell": 2}, "mean_difference": -0.555, "mean_absolute_difference_as_percent_of_the_mean_size": 13.7, "mean_absolute_difference_in_changes_between_members_as_percent_of_their_mean_size": 20.3}}}]}